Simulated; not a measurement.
{"formula": "ScMgAu2Zn2", "space_group": "P-3m1", "property": "relaxed structure and formation energy", "method": {"name": "r²SCAN", "program": "our DFT code", "known_error": "On alloys and other crystals with few anions or none in our tests, it missed measured formation enthalpies by 0.05 eV per atom and volumes by 1.5% on average. Its competing phases and elements may have used any of our builds. Put on one zero, their energies agreed within 0.13 meV per atom in nine of ten, but about one magnetic run in fifty ended in another state."}, "notes": ["A learned potential took the relaxation's first steps, and DFT finished it. No distortion of lower symmetry was looked for, except any that an order of spins or orbitals brings, so the crystal may be unstable against one.", "The values with spin–orbit coupling rest on a further run, with no atom moved. All the others leave it out. In our tests on six compounds, our DFT code and VASP differed by 0.01 eV per atom on average in the coupling's effect on the formation energy.", "The hull is built from a list of measured and predicted phases of these elements, in the same method. Most of those were relaxed by a learned potential and then loosely by DFT, which in a few left the potential's cell as it was.", "In our tests the cohesive energies of 22 transition metals missed by 0.4 eV per atom on average, and a compound carries its elements' errors in proportion.", "The states at the Fermi level are averaged over about 0.1 eV.", "The formation energy is relative to hcp Sc (ferromagnetic in r²SCAN, unlike the real metal; the moments lower that metal by about 40 meV per Sc atom), hcp Mg, fcc Au and hcp Zn.", "Our list of phases has no other structure of this formula, so none was compared."], "values": {"formation_energy_eV_per_atom": -0.549, "energy_above_hull_meV_per_atom": 5, "cohesive_energy_eV_per_atom": 3.14, "band_gap_eV": 0.0, "states_at_fermi_level_per_eV_per_atom": 0.46, "unenhanced_sommerfeld_coefficient_mJ_per_K2_per_mol_of_atoms": 1.08, "density_g_per_cm3": 9.39, "volume_Å3_per_atom": 17.51, "magnetic_order": "none", "formation_energy_with_spin_orbit_eV_per_atom": -0.572, "band_gap_with_spin_orbit_eV": 0.0, "states_at_fermi_level_with_spin_orbit_per_eV_per_atom": 0.45, "dimensions_of_bonding": 3, "is_polar": false, "nearest_neighbours_Å": {"Au–Zn": 2.56, "Mg–Zn": 2.95, "Sc–Au": 2.99}, "neighbours": {"Sc": "6 Au at 2.99 Å, 6 Zn at 3.03 Å and 2 Mg at 3.08 Å", "Mg": "6 Zn at 2.95 Å, 6 Au at 2.99 Å and 2 Sc at 3.08 Å", "Au": "5 Zn (3 at 2.56, 1 at 3.00 and 1 at 3.15 Å), 3 Mg at 2.99 Å and 3 Sc at 2.99 Å", "Zn": "5 Au (3 at 2.56, 1 at 3.00 and 1 at 3.15 Å), 3 Mg at 2.95 Å and 3 Sc at 3.03 Å"}, "shortest_distances_of_other_pairs_Å": {"Zn–Zn": 3.9, "Au–Au": 4.0}, "lowest_mixture_of_other_formulas": [{"formula": "ScAuZn", "space_group": "P-62m", "share_of_atoms": 0.346, "formation_energy_eV_per_atom": -0.669, "structure_is_from": "OQMD"}, {"formula": "MgAu", "space_group": "Pm-3m", "share_of_atoms": 0.333, "formation_energy_eV_per_atom": -0.61, "structure_is_from": "the Materials Project"}, {"formula": "Sc2Zn17", "space_group": "R-3m", "share_of_atoms": 0.244, "formation_energy_eV_per_atom": -0.212, "structure_is_by_analogy": true}, {"formula": "ScAu2", "space_group": "I4/mmm", "share_of_atoms": 0.077, "formation_energy_eV_per_atom": -0.874, "structure_is_from": "the Materials Project"}], "energy_above_that_mixture_meV_per_atom": 5}, "structure": {"cell": {"a": 4.439, "c": 6.154}, "sites": [["Sc", "1a", 0, 0, 0], ["Mg", "1b", 0, 0, 0.5], ["Au", "2d", "1/3", "2/3", 0.2509], ["Zn", "2d", "1/3", "2/3", 0.7387]], "relaxed_in": "r²SCAN", "before_relaxation": {"source": "a calculated one from the Alexandria database", "space_group": "P-3m1", "cell": {"a": 4.488, "c": 6.196}, "sites": [["Sc", "1a", 0, 0, 0], ["Mg", "1b", 0, 0, 0.5], ["Au", "2d", "1/3", "2/3", 0.2494], ["Zn", "2d", "1/3", "2/3", 0.7432]]}}, "notes_on_the_results": {"notes": ["No lower state came from starting with parallel or opposed spins."]}, "run_times": {"relaxation_and_ground_state": ["The learned potential PET-MAD, first guess at the structure, which DFT may not use (6 atoms): 11 s on 4 vCPUs (AMD EPYC).", "Our DFT code, r²SCAN single point, 7 runs: from 7 s (6 atoms, 384 k-points, light settings) to 20 s (12 atoms, 192 k-points, spin-polarised, light settings) on 4 vCPUs (AMD EPYC), summing to 84 s.", "Our DFT code, r²SCAN single point, 2 runs (12 atoms, 192 k-points, spin-polarised, light settings): 8 to 12 s each on 16 vCPUs (AMD EPYC).", "Our DFT code, r²SCAN relaxation (6 atoms, 450 k-points, 5 steps): 17 s on 4 vCPUs (AMD EPYC).", "Our DFT code, r²SCAN single point with band energies (6 atoms, 525 k-points, bands at 231 k-points): 13 s on 4 vCPUs (AMD EPYC).", "Our DFT code, r²SCAN single point with density of states (6 atoms, 240 k-points, 1,920-point k-mesh for the density of states): 10 s on 4 vCPUs (AMD EPYC).", "Our DFT code, r²SCAN+SOC single point with density of states (6 atoms, 240 k-points, 1,920-point k-mesh for the density of states): 15 s on 16 vCPUs (AMD EPYC).", "Together these used 18 vCPU-minutes."]}}